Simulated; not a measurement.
{"formula": "HfTa3Cr8", "space_group": "P3m1", "property": "Bader charges", "method": {"name": "r²SCAN, with Bader's analysis of the density", "program": "our DFT code", "known_error": "In our tests on over 100 crystals, our DFT code's and VASP's mean charges of an element differed by 0.01 e in the median, and by about 0.3 e at most, in perchlorates, where our DFT code's match a calculation with all the electrons."}, "notes": ["Sites are numbered by element in the order of the structure's list, and are given only where an element's atoms differ by 0.05 e or more.", "A Bader charge is not an oxidation state: in a salt it's usually smaller, and in an alloy it also counts how the atoms share the space.", "Our own script averages the atoms' charges, and gives any maximum of the density on a bond between two like atoms of a non-metal or metalloid to those atoms.", "Electrons between the atoms, as in an electride, count as an atom's unless the density has a maximum there.", "The values leave out spin–orbit coupling.", "The remaining notes are on the crystal's structure and ground state.", "r²SCAN puts the magnetic metals Cr, Fe and Co too low in energy beside many of their compounds, so one that has been made can seem unstable, most of all where that element is among its competing phases."], "values": {"mean_charges_e": {"Hf": 1.36, "Ta": 0.65, "Cr": -0.41}, "charges_of_unlike_sites_e": {"Ta1": 0.68, "Ta2": 0.7, "Ta3": 0.58, "Cr1": -0.39, "Cr2": -0.5, "Cr3": -0.43, "Cr4": -0.38}, "mean_basin_volumes_Å3": {"Hf": 13.2, "Ta": 15.8, "Cr": 13.3}}, "structure": {"cell": {"a": 4.896, "c": 8.038}, "sites": [["Hf", "1a", 0, 0, 0], ["Ta", "1a", 0, 0, 0.3807], ["Ta", "1b", "1/3", "2/3", 0.4993], ["Ta", "1b", "1/3", "2/3", 0.8763], ["Cr", "1c", "2/3", "1/3", 0.4398], ["Cr", "1c", "2/3", "1/3", 0.9378], ["Cr", "3d", 0.4973, 0.5027, 0.1915], ["Cr", "3d", 0.836, 0.164, 0.6866]], "relaxed_in": "r²SCAN", "starting_structure": "a calculated one from the Alexandria database"}, "ground_state": {"method": "r²SCAN", "program": "our DFT code", "energy_above_hull_meV_per_atom": 78, "magnetic_order": "none"}, "run_times": {"this_property": ["Our DFT code, r²SCAN single point with Bader charges (12 atoms, 600 k-points): 80 s on 4 vCPUs (AMD EPYC)."]}}